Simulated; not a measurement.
{"formula": "K3Au3Sb2", "space_group": "R-3m", "property": "point defect", "of": {"defect": "Ba on Au's site"}, "method": {"name": "r²SCAN+rVV10 supercell at one k-point, searched from several starting structures in PBEsol, corrected for its size, and set against HSE06's band edges", "program": "VASP 6.6.1, with our DFT code for the band edges and the permittivity, and pydefect 0.10.1 for the correction"}, "notes": ["Charges from +1 to −3 were calculated, in a supercell of 48 atoms whose images lie 11.8 Å apart. There, at one mean-value k-point, away from Γ, VASP relaxed 24 defect structures with PBEsol, and then, with r²SCAN+rVV10, the best at each charge that the defect held. A relaxation stops, often at its first step in the second functional, once it is predicted to gain under 4 meV more in the first or 8 meV in the second, and that gain is counted. One that runs out of steps may have up to 50 meV left. The size correction (after Kumagai and Oba) uses a static permittivity of 14.5 to 17.2 by axis.", "Only the nearest neighbours are listed, so longer bonds may be left out.", "The remaining notes are on the crystal's structure and ground state.", "Without spin–orbit coupling, a narrow gap in r²SCAN+rVV10 of a compound of Sb, Te, Hg or Tl can be too wide as well as too narrow.", "With spin–orbit coupling a gap in r²SCAN+rVV10 is usually too narrow, so it needn't be nearer the real one than the gap without."], "caution": "Some of these results are doubtful; see the notes after them.", "structure": {"cell": {"a": 6.154, "c": 21.542}, "sites": [["K", "3a", 0, 0, 0], ["K", "6c", 0, 0, 0.4204], ["Au", "9d", 0.5, 0, 0.5], ["Sb", "6c", 0, 0, 0.2599]], "relaxed_in": "r²SCAN+rVV10", "starting_structure": "a measured one from the Crystallography Open Database"}, "values": {"host_band_gap_eV": 1.39, "stable_charges": [1, 0], "further_charges_may_be_stable": true, "transition_levels": [{"charges": "+1/0", "above_valence_band_eV": 1.38, "below_conduction_band_eV": 0.01, "kind": "shallow donor"}], "formation_energy_with_fermi_level_at_valence_band_top_eV": {"+1": 1.44, "0": 2.82, "-1": 4.79}, "formation_energy_with_fermi_level_in_mid_gap_eV": 2.14, "growth_for_these_energies": {"favours_the_defect": "most", "chemical_potentials_from_elements_at_0_K_eV": {"Ba": -2.28, "Au": -0.1}, "in_equilibrium_with": ["solid KAu₅ from the Materials Project", "solid K₂AuSb from the Materials Project", "solid BaAuSb from the Materials Project"]}}, "ground_state": {"method": "r²SCAN+rVV10", "program": "our DFT code", "energy_above_hull_meV_per_atom": 0, "magnetic_order": "none"}, "notes_on_the_results": {"notes": ["Aligned by the mean electrostatic potential, HSE06's valence-band top lies 0.21 eV below r²SCAN+rVV10's, and its conduction-band bottom 0.06 eV above r²SCAN+rVV10's, whose gap is 1.12 eV with the supercell's settings. These values leave out spin–orbit coupling, which narrows the ground state's gap by 0.31 eV. Unless it is said below, a deep level stays put while those edges move, so its depth changes by that edge's shift.", "The level (+1/0) is shallow: no deeper state of its electron was found by a search that began in PBEsol, and a hydrogen-like model with a calculated band mass of 0.22 free-electron masses binds it by roughly 0.013 eV. No negative state was found to be stable in the gap (though the crossing (+1/−1) lies only 0.28 eV inside the conduction band).", "At a charge of +1, it has 2 Au at 3.13 Å, 4 Sb at 3.36 to 3.74 Å and 4 K at 3.49 to 4.09 Å, where Au had 2 Sb at 2.68 Å, 4 Au at 3.08 Å and 2 K at 3.52 Å (of which 2 Au are now 4.27 to 4.33 Å away), and lies 1.8 Å off the site, and one K atom has moved 1.1 Å away from the defect's site.", "At a charge of −1 it or the atoms near it can rearrange, but the best such structure that was found misses being stable by 0.57 eV where it comes nearest: it has 2 Au at 3.11 to 3.16 Å, 3 Sb at 3.45 to 3.60 Å and 5 K at 3.52 to 4.19 Å, where Au had 2 Sb at 2.68 Å, 4 Au at 3.08 Å and 3 K at 3.52 Å (of which 2 Au are now 4.37 to 4.57 Å away), and lies 1.9 Å off the site, and one Au atom has moved 1.3 Å off its site.", "At a charge of −1 the extra electrons spread widely from each of the search's usual starting structures that settled in PBEsol, whose conduction band lies too low. So four distorted starting structures were relaxed again at a k-point where that band lies 0.25 eV higher. The lowest structure that kept those electrons localised gave no such state back at the usual k-point, with its atoms held. A DX centre isn't ruled out.", "With the Fermi level at the valence-band top, the formation energy is 6.87 eV at a charge of −2 and 9.14 eV at −3. By these runs those charges are never stable, and in a larger cell the defect may not keep them.", "The supercell's shape and volume were held, and the strain around this Ba reaches its images, so the formation energies may be too high or too low."], "on_the_method": {"known_error": "Twenty donors' levels were 0.15 eV from measured ones on average, but the seven deeper than 0.1 eV were 0.4 off and the worst 1.4; formation energies were 0.5 eV off for Schottky and Frenkel pairs, nearly all in halides, and a like calculation of neutral oxygen vacancies was 0.8 eV off."}}, "run_times": {"this_property": ["Our DFT code, r²SCAN single point, 2 runs (8 atoms): 7 s (50 k-points) and 10 s (196 k-points) on 4 vCPUs (AMD EPYC).", "Our DFT code, r²SCAN single point with band energies, 2 runs (8 atoms, 50 k-points): 9 s (bands at 26 k-points) and 13 s (bands at 48 k-points) on 4 vCPUs (AMD EPYC).", "Our DFT code, HSE06 single point with band energies (8 atoms, 108 k-points, bands at 2 k-points): 86 s on 16 vCPUs (Intel Xeon).", "Our DFT code, r²SCAN single point with band energies (8 atoms, 108 k-points, bands at 4 k-points): 8 s on 4 vCPUs (Intel Xeon).", "Our DFT code, r²SCAN DFPT Γ-point phonons, permittivity and Born charges with their ground state (8 atoms, 108 k-points, 7×7×7 k-mesh for the density and further k-points of its own for the field's response): 2.6 min on 16 vCPUs (Intel Xeon).", "pydefect, finite-size charge corrections, 26 runs: 2 to 3 s each on 4 vCPUs, summing to 62 s.", "Its runs, timed or not, include those on the perfect crystal, and any on an element, but not those behind its hull of competing phases."]}}